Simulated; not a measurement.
{"title": "A matched pair for the selective deposition of Ru: Ru(dmbd)(CO)₃, with no inhibitor, on Ru(0001) and on bare Al₂O₃", "precursor": "Ru(dmbd)(CO)₃ [tricarbonyl(2,3-dimethylbutadiene)ruthenium]", "co-reactant": "H₂ [hydrogen]", "series": ["Selective deposition: each precursor, with no inhibitor, on two surfaces. The first is bare Ru(0001), and the second is bare amorphous Al₂O₃", "Selective deposition: Ru(dmbd)(CO)₃ [tricarbonyl(2,3-dimethylbutadiene)ruthenium], with no inhibitor, on two surfaces. The first is bare Ru(0001), and the second is each member in turn"], "method": "Plane-wave PAW DFT, on periodic slabs. Learned potentials quenched any glass and proposed the poses and paths, and r²SCAN+rVV10 refined the lowest, so it gives the structures, bond lengths and charges. The other functionals' energies are single points on those structures, with hybrids only where the slab has a gap. A lower pose or path may exist, and only a few sorts of first reaction were searched.", "known_errors": "Such calculations failed our test of whether they predict a measured selectivity. A kinetic rule, which we fixed beforehand, turned their energies into a call of growth on one surface, on the other, or with no selectivity. It was right for 22 of 50 published cases (44%), where always saying “no selectivity” is right for 25. Of the 25 selective cases it got 6 and had 3 backwards, and it called 9 of the other 25 selective. Where all the functionals agreed it was right for 19 of 38. On 24 further cases it got 11, as does that same guess. This tests the slabs, the energies and that rule together, and says nothing of any one energy's accuracy. The simpler comparisons of rates that are given here weren't tested themselves, and neither they nor the methods' agreement should be read as a forecast of whether or where a film grows. Each surface is one small, ideal patch, which is taken to stay as it is. A rate is that of the most reactive site that was found, however scarce, so a face with few such sites can seem as reactive as one with many. Steps, grain boundaries, dirt, later reactions, the precursor's decomposition in the gas and the growth of nuclei are left out, so a ratio of first steps' rates isn't a film's selectivity. This method's transition states missed our check against measurements: r²SCAN+rVV10 put 18 of 19, mostly of small molecules on silicon and metals, lower against the gas than experiments do, and was off by 0.38 eV on average (76% of their mean size, or 3.7 decades in a rate at 250 °C), and rev-vdW-DF2 by 0.30 eV (59%). A second check judged r²SCAN+rVV10's mean errors by pass marks that we fixed beforehand. Its measurements are mostly of small molecules, and its desorptions mostly of weakly bound ones, near 200 K. The 55 free-energy barriers to desorption from metals were 22% off, mostly too high, which passes, but is no better than guessing one value for all (rev-vdW-DF2 was 30% off, mostly too low, and misses). Without Au and Ag r²SCAN+rVV10's error is 32%, which would miss. The 31 on bare oxides and graphite were 18% off, which passes (rev-vdW-DF2 was 29% off, and misses). The 20 prefactors of desorption were 1.5 decades off, mostly too high, which only just passes, but is no better than guessing one value for all. The 16 free-energy barriers to a first reaction on metals were 26% off, mostly too low, which misses (rev-vdW-DF2 was 26% off, mostly too low, and misses). The 14 free-energy barriers to a layer's decomposition on metals were 51% off, mostly too high, which misses, and is no better than guessing one value for all (rev-vdW-DF2 was 50% off, and misses). The worst was four times too high, in a perfect layer that left its fragments no free site, and 3 more layers gave no value. The 10 chances that a precursor reacts at a collision were 4.2 decades off, too high in 8, which misses, and is no better than guessing one value for all (rev-vdW-DF2 was 4.0 decades off, too high in 8, and misses). About half of those references are our estimates from the dose that saturates a face, whereas the calculation is for its best site. The 12 chances that H₂ or CH₄ reacts at a collision with a metal were 1.6 decades off, too high in 12, which passes (rev-vdW-DF2 was 1.0 decades off, too high in 10, and passes). The 43 full layers' densities were 27% off, which misses. On metals the outcome was right for 42 of 43 molecules that react on heating, and 18 of 27 that leave whole, which misses. Another 5 of its slowest cases hadn't ended. No rate was checked for a precursor of Mo, Ru or Hf, on a native oxide, or for any precursor on a layer. ", "definitions": "Energies are electronic ones, in eV, with no zero-point term. A binding energy, a top and a reaction energy count from the surface and the molecule apart, and are negative where they lie lower. A reaction's top is its highest saddle, or what stands in for one, and its products may lie higher still. Its barrier is that top above the whole molecule's bound state, as it's given. No barrier was searched between that state and the gas or a path's start, so the desorption barrier is taken as the binding's size. A reaction's values are those of the site where its path was followed, and its product may lie lower at another. A table of the fastest reaction's rates takes each method's own fastest at each temperature. A star marks what is bound to the surface, and ·H a molecule or ligand that has taken up a hydrogen.", "rates": {"about": "Rates are by transition-state theory, from each named method's energies on r²SCAN+rVV10's structures, with a value for each temperature. The spread is the range of the methods' logarithms. rev-vdW-DF2 and optB88-vdW are close kin, so their agreement shows little. Gases are ideal, with their translation, rigid rotation, symmetry number and spin. Calculated vibrations are r²SCAN+rVV10's harmonic ones, of the whole molecule and of the surface's light atoms that it engages. A small imaginary one counts as real, and any under 50 cm⁻¹ is raised to that. Estimated vibrations come from a rule of ours, which turns a gas's rigid motions into soft vibrations and is fitted to calculated ones, so their prefactors are only typical ones. On 919 calculated states, most of them outside that fit, it misses the free energy's thermal part by 12% on average (about 13-fold in a rate at 280 °C), and by far more with bulky ligands, so it's shifted to match a like calculated state where there is one. Every site is taken to cover 0.2 nm², to match the calculated one, to ignore its neighbours and to trap each molecule that strikes it while it's empty. Desorption follows from that by detailed balance. “At once” marks a constant over kT/h, about 10¹³ s⁻¹, where this theory fails and no spread is given. A reaction's rate is how fast an unreacted site is converted for good, if that were its only reaction. A product can fall back until its by-product leaves, or until a further step uses it up, which is assumed to take a second. Only the time that a site spends unreacted is counted, so a rate can exceed that step's. A reaction with no barrier, whose product lies below the bound molecule, is taken straight from the gas, with no wait as that molecule, so its rate is an upper limit. An H atom that splits off an arriving molecule on a metal is assumed not to return. The rate includes the wait for a molecule, so it can't exceed the collisions, and methods that all reach that limit may still differ on the barrier. Tunnelling, other conformers and a weakly bound molecule's free gliding are left out, so the spread isn't the whole error. These are single steps on an ideal face, and not rates of growth.", "celsius": [150, 250, 350], "pressures_Pa": {"precursor": 10, "co-reactant": 100}}, "surfaces": {"Ru(0001)": {"is": "bare Ru(0001)", "work_function_eV": {"r²SCAN+rVV10": 5.15}}, "bare Al₂O₃": {"is": "bare amorphous Al₂O₃", "note": "This is one patch of 1.1 nm² of one glass, whose sites differ from each other and from other patches'.", "slab's_band_edges_from_the_vacuum_eV": {"r²SCAN+rVV10": {"highest_filled": -7.2, "lowest_empty": -2.87}, "HSE06-D3(BJ)": {"highest_filled": -8.03, "lowest_empty": -2.64}}}}, "precursor_on_the_clean_surfaces": {"Ru(0001)": {"cell": "1.01 nm², 64 atoms before the gas, 3×3 k-points and 540 eV", "whole_molecule": {"held_by": "9 bonds between its C and the face's Ru, 3 bonds between its O and the face's Ru and 3 bonds between its Ru and the face's Ru", "shortest_distances_Å": {"its C to the face's Ru": 2.13, "its O to the face's Ru": 2.13, "its Ru to the face's Ru": 2.76}, "its_most_stretched_bond": "C–O, by 9%", "bader_charge_of_the_bound_molecule_e": -1.48, "binding_energy_eV": {"r²SCAN+rVV10": -4.14, "rev-vdW-DF2": -3.49, "optB88-vdW": -3.22, "spread": "0.92 eV (22%)"}, "vibrations": "calculated", "desorption": {"log10_prefactor_per_second_at_250_C": 20.8, "log10_rate_constant_per_second": {"r²SCAN+rVV10": [-28.4, -19.0, -12.6], "rev-vdW-DF2": [-20.7, -12.7, -7.4], "optB88-vdW": [-17.4, -10.1, -5.1], "spread": [11.0, 8.9, 7.5]}}}, "fastest_reaction_by_r²SCAN+rVV10_at_250_C": {"equation": "Ru(dmbd)(CO)₃ → Ru(dmbd)(CO)₂* + CO*", "doubts": ["Some of these results are doubtful; see the notes after them."], "sort": "scission of its Ru–CO bond", "bader_charge_of_the_gas's_atoms_at_its_end_e": -1.04, "reaction_energy_eV": {"r²SCAN+rVV10": -4.6, "rev-vdW-DF2": -3.95, "optB88-vdW": -3.8, "spread": "0.80 eV (17%)"}, "vibrations": "calculated", "notes_on_the_results": {"doubts": ["No barrier was found on the path to its product, so its rate is an upper limit.", "Its reaction energy is that of a lower form of the product, to which no way was calculated."]}}, "log10_rate_of_the_fastest_reaction_per_site_per_second": {"r²SCAN+rVV10": [4.2, 4.1, 4.1], "rev-vdW-DF2": [4.2, 4.1, 4.1], "optB88-vdW": [4.2, 4.1, 4.1], "spread": [0.0, 0.0, 0.0]}, "other_reactions": [{"equation": "Ru(dmbd)(CO)₃ → C₉H₉O₃Ru* + H*, by C–H scission", "doubts": ["Some of these results are doubtful; see the notes after them."], "r²SCAN+rVV10": {"top_eV": -3.85, "reaction_energy_eV": -4.82}, "notes_on_the_results": {"doubts": ["In its product's settled form a further bond (Ru–C) is 43% longer than in the gas, and so has all but parted.", "Its reaction energy is that of a lower form of the product, to which no way was calculated."]}}]}, "bare Al₂O₃": {"cell": "1.11 nm², 99 atoms before the gas, 1×1 k-points and 540 eV", "whole_molecule": {"held_by": "2 bonds between its O and the face's Al", "shortest_distances_Å": {"its O to the face's Al": 2.09}, "bader_charge_of_the_bound_molecule_e": -0.04, "binding_energy_eV": {"r²SCAN+rVV10": -1.24, "rev-vdW-DF2": -1.05, "optB88-vdW": -1.32, "HSE06-D3(BJ)": -1.25, "ωB97M-V": -1.15, "spread": "0.27 eV (22%)"}, "vibrations": "calculated", "desorption": {"log10_prefactor_per_second_at_250_C": 19.4, "log10_rate_constant_per_second": {"r²SCAN+rVV10": [5.8, 8.4, 10.2], "rev-vdW-DF2": [8.1, 10.3, 11.7], "optB88-vdW": [4.9, 7.7, 9.6], "HSE06-D3(BJ)": [5.7, 8.4, 10.1], "ωB97M-V": [6.9, 9.3, 10.9], "spread": [3.2, 2.6, 2.1]}}}, "fastest_reaction_by_r²SCAN+rVV10_at_250_C": {"equation": "Ru(dmbd)(CO)₃ → Ru(dmbd)(CO)₂* + CO", "sort": "loss of its CO to the gas", "lengths_at_its_top_Å": {"Ru–C, parting": 2.53, "Ru–O, forming": 2.27}, "barrier_eV": {"r²SCAN+rVV10": 1.18, "rev-vdW-DF2": 1.11, "optB88-vdW": 1.11, "HSE06-D3(BJ)": 1.28, "ωB97M-V": 1.45, "spread": "0.34 eV (29%)"}, "top_eV": {"r²SCAN+rVV10": -0.06, "rev-vdW-DF2": 0.06, "optB88-vdW": -0.21, "HSE06-D3(BJ)": 0.04, "ωB97M-V": 0.31, "spread": "0.52 eV"}, "reaction_energy_with_the_by_product_in_the_gas_eV": {"r²SCAN+rVV10": 0.14, "rev-vdW-DF2": 0.26, "optB88-vdW": 0.07, "HSE06-D3(BJ)": 0.03, "ωB97M-V": -0.03, "spread": "0.29 eV (207%)"}, "desorption_barrier_of_the_by_product_eV": {"r²SCAN+rVV10": 0.38, "rev-vdW-DF2": 0.32, "optB88-vdW": 0.41, "HSE06-D3(BJ)": 0.28, "ωB97M-V": 0.21, "spread": "0.20 eV (53%)"}, "vibrations": "calculated", "log10_prefactor_per_second_at_250_C": 13.6}, "log10_rate_of_the_fastest_reaction_per_site_per_second": {"r²SCAN+rVV10": [-0.8, -2.0, -2.0], "rev-vdW-DF2": [-3.5, -3.2, -3.0], "optB88-vdW": [-0.4, -0.7, -0.8], "HSE06-D3(BJ)": [1.4, -2.0, -2.8], "ωB97M-V": [-0.9, -3.8, -5.0], "spread": [4.9, 3.1, 4.2]}, "other_reactions": [{"equation": "Ru(dmbd)(CO)₃ → RuC₉H₁₀O₃*, with new covalent bonds", "r²SCAN+rVV10": {"top_eV": -0.77, "reaction_energy_eV": -1.37}, "notes_on_the_results": {"doubts": ["At 250 °C its product mostly falls back."]}}]}}, "co_reactant_on_the_clean_surface": {"Ru(0001)": {"cell": "1.01 nm², 64 atoms before the gas, 3×3 k-points and 510 eV", "doubts": ["Some of these results are doubtful; see the notes after them."], "whole_molecule": {"held_by": "2 bonds between its H and the face's Ru", "shortest_distances_Å": {"its H to the face's Ru": 1.7}, "its_most_stretched_bond": "H–H, by 28%", "bader_charge_of_the_bound_molecule_e": -0.07, "binding_energy_eV": {"r²SCAN+rVV10": -0.68, "rev-vdW-DF2": -0.51, "optB88-vdW": -0.43, "spread": "0.25 eV (37%)"}, "vibrations": "calculated", "desorption": {"log10_prefactor_per_second_at_250_C": 14.7, "log10_rate_constant_per_second": {"r²SCAN+rVV10": [7.1, 8.5, 9.5], "rev-vdW-DF2": [9.1, 10.2, 10.9], "optB88-vdW": [10.1, 11.0, 11.6], "spread": [3.0, 2.5, 2.1]}}}, "fastest_reaction_by_r²SCAN+rVV10_at_250_C": {"equation": "H₂ → H* + H*", "doubts": ["Some of these results are doubtful; see the notes after them."], "sort": "scission of its H–H bond", "lengths_at_its_top_Å": {"H–H, parting": 1.17}, "bader_charge_of_the_gas's_atoms_at_its_end_e": -0.56, "barrier_eV": {"r²SCAN+rVV10": 0.02, "rev-vdW-DF2": 0.03, "optB88-vdW": 0.04, "spread": "0.02 eV"}, "top_eV": {"r²SCAN+rVV10": -0.66, "rev-vdW-DF2": -0.48, "optB88-vdW": -0.38, "spread": "0.28 eV (42%)"}, "reaction_energy_eV": {"r²SCAN+rVV10": -1.38, "rev-vdW-DF2": -1.17, "optB88-vdW": -1.04, "spread": "0.34 eV (25%)"}, "vibrations": "calculated", "notes_on_the_results": {"doubts": ["By r²SCAN+rVV10 at 250 °C its H could return within a second, so its rate holds only if that H is carried off."]}}, "log10_rate_of_the_fastest_reaction_per_site_per_second": {"r²SCAN+rVV10": [6.3, 6.2, 6.2], "rev-vdW-DF2": [6.3, 6.2, 6.2], "optB88-vdW": [6.3, 6.2, 6.2], "spread": [0.0, 0.0, 0.0]}, "notes_on_the_results": {"doubts": ["The bound molecule has a bond far longer than in the gas (H–H, by 28%), so it's only loosely called whole."]}}}, "comparison": {"about": "These are calculated steps on ideal slabs, and no forecast of whether or where a film grows, even where the methods agree. A rule that we built on such steps called 22 of 50 published cases of selective deposition rightly (44%), where always saying “no selectivity” gets 25. What follows comes from the same states as the rates above. The precursor's uptake is how often an empty site gains it for at least a second. Where the bound molecule stays that long, every collision is assumed to count, less any that a calculated saddle before that state turns back. Otherwise it's the collisions times the chance of its likeliest reaction that leaves its central atom there. It has a range where a product can fall back or carry that atom off, or where the whole molecule, if it ignored its neighbours, would fill most sites but leaves within a second, as the further step that uses that state up takes a second or no time. Where r²SCAN+rVV10 has a by-product leave within that second, its calculated exit is the further step, and gives no range.", "log10_of_the_precursor's_uptake_on_Ru(0001)_over_that_on_bare Al₂O₃": {"r²SCAN+rVV10": ["0.0 to 5.0", "0.3 to 6.2", "1.0 to 6.1"], "rev-vdW-DF2": ["0.7 to 7.7", "1.8 to 7.3", "2.5 to 7.1"], "optB88-vdW": ["0.0 to 4.6", "0.4 to 4.8", "1.1 to 5.0"], "spread": [3.1, 2.5, 2.1]}, "at_250_C": "By r²SCAN+rVV10, on Ru(0001) the precursor binds by 4.1 eV and stays, and is assumed to be taken up at every collision, which is an upper limit, as any barrier on its way in is left out. On bare Al₂O₃ the precursor is taken up by reacting (Ru(dmbd)(CO)₃ → Ru(dmbd)(CO)₂* + CO), at about 10^-2 s⁻¹, or at about 10^4 s⁻¹ if the product of another path (Ru(dmbd)(CO)₃ → RuC₉H₁₀O₃*, with new covalent bonds), which can fall back, is used up at once. Its calculated uptake is left undecided between the two by r²SCAN+rVV10 and optB88-vdW, but at least tenfold faster on Ru(0001) by rev-vdW-DF2."}}